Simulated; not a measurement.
{"subject": "Diffusion of one Ir adatom on Ir(111) with Al in a quarter of its top layer", "series": ["Ir adatoms on Ir(111), with a solute in a quarter of its top layer, in which the solute changes"], "substrate": "The cell has Al₄Ir₆₀ and one adatom, in 10.84 × 10.84 Å at 60°, and is 22.1 Å high. It was cut from the fcc crystal (a = 3.834 Å in r²SCAN+rVV10), with close-packed rows along x, and its lowest 32 atoms are held. The added element's arrangement is a chosen model, p(2×2), and wasn't compared with others, such as mixed, clustered or misfitted ones. The clean slab was relaxed in each semilocal method, also from one random shake, which found nothing lower by over 0.02 eV. No other reconstruction was tried, whatever the real face does.", "method": {"r²SCAN+rVV10": "Plane-wave PAW in the DFT code, with a cutoff of 570 eV (the middle of a smooth one), 3 × 3 k-points centred on Γ, Gaussian smearing of 0.15 eV extrapolated to zero, and a dipole correction. Spin is collinear, with a free moment. Each site and saddle is converged to 0.03 eV/Å on DFT's own forces, and each saddle's DFT curvature along its path is negative or nearly zero, unless a doubt says otherwise. Forces had an SCF tolerance of 1e-6 eV an atom, which is looser than the default. Each energy had the default, and the program's search for lower electronic states.", "PBEsol": "Converged in the same way at its own lattice constant (-0.1%), with a cutoff of 420 eV. Its points began at r²SCAN+rVV10's, and it had no search of its own for other sites or paths.", "RPBE": "Converged in the same way at its own lattice constant (+1.4%), with a cutoff of 420 eV. Its points began at r²SCAN+rVV10's, and it had no search of its own for other sites or paths.", "search": "The learned potential PET-MAD-S v1.6.0, corrected to this case's 18 r²SCAN+rVV10 points, proposed the structures. From 12 unlike places it found 4 sites and traced 6 paths between sites, and 6 exchanges with one surface atom, of which DFT followed the lowest if it came within about 0.6 eV of the hops. Every energy here is DFT's, but which sites a saddle joins, and the stability of each point in other directions, rest on that corrected potential. An exchange that DFT didn't follow can still end far below the adatom's lowest site.", "left_out": "The energies have no zero-point or thermal part, and no spin–orbit coupling. The cell is neutral, and the surface has no defects but those named."}, "known_errors": ["No measurement on a strained, capped, alloyed or partly covered metal was compared. Against 87 measured barriers on flat faces, mostly of metals, r²SCAN+rVV10's median error is 26% (0.08 eV), more often too high than too low, which misses our mark of 20%. Between cases that share an adatom or a substrate and differ by over 0.1 eV, it has the right order in 169 of 186 pairs, with a mean error of 47% of the mean difference. The measurements have errors too, and those of different laboratories sometimes differ severalfold. On the 67 that all three have, the median errors are 25% in r²SCAN+rVV10, 26% in PBEsol and 19% in RPBE.", "Against 26 measured adsorption energies of metal atoms, nearly all on metals, r²SCAN+rVV10's median error is 26% (0.53 eV; always guessing the measured median gives 15%), and it binds too strongly in 21. That misses our mark of 10%.", "A harder search from other starts, begun on another potential, was made for 24 random cases of this sort. It changed none of 31 barriers by over 0.03 eV, and 2 more had a value in only one of the searches. Rearranged structures are only met by chance, and it met one over 0.1 eV below the usual search's lowest in 1 of those cases. In one its lowest site was 1.6 eV (20%) higher.", "In 15 random cases on flat metals, two more layers with a finer k-mesh and more vacuum changed barriers by a mean of 0.01 eV (2% of their mean size) and at most 0.03 eV, and adsorption energies by a mean of 0.04 eV (1% or less of their mean size) and at most 0.14 eV. In 1 case the larger cell gave no barrier. In one more the two cells' lowest sites were unlike structures, 2.8 eV apart.", "In 11 random cases on flat metals, a wider cell changed barriers by a mean of 0.01 eV (3% of their mean size) and at most 0.07 eV, and adsorption energies by a mean of 0.04 eV (1% of their mean size) and at most 0.11 eV. In one more the two cells' lowest sites were unlike structures, 1.1 eV apart."], "meanings": "An adsorption energy is from the clean slab and the free atom, and is negative where the atom binds. A barrier for hopping is the highest saddle on the lowest route that was found from the adatom's lowest site to a copy of it, less that site's energy. A structure counts as rearranged, and not as a site, if an atom of the slab has left its place, or if the adatom lies over 2 Å below where it would touch the slab from above (by covalent radii).", "energies_eV": {"barrier for hopping, in the easiest direction": {"r²SCAN+rVV10": 0.338, "PBEsol": 0.366, "RPBE": 0.379}, "adsorption energy": {"r²SCAN+rVV10": -5.734, "PBEsol": -6.411, "RPBE": -5.075}}, "agreement_between_methods": ["The barrier for hopping spans 0.041 eV among these 3 methods, or 11% of their mean size.", "The adsorption energy spans 1.336 eV among these 3 methods, or 23% of their mean size.", "They agree on the sign of each energy that more than one of them gives."], "rates_per_second": {"about": "At 25, 100, 250 and 400 °C, for crossing one copy of that saddle from the site that its barrier counts from, by transition-state theory with no tunnelling or recrossing. Every method takes r²SCAN+rVV10's prefactors, which treat the adatom alone, on a held slab, as a quantum harmonic oscillator. The prefactors haven't been checked against measurements, and an error of 0.1 eV in a barrier changes a rate 49-fold at 25 °C and 5.6-fold at 400 °C.", "hopping, in the easiest direction": {"prefactor": "2.5e12, 2.5e12, 2.5e12, 2.5e12 (from vibrations of 2.8, 2.9 and 4.8 THz at the site, and 3.2 and 5.0 THz across the saddle)", "r²SCAN+rVV10": "4.8e6, 6.8e7, 1.4e9, 7.3e9", "PBEsol": "1.6e6, 2.8e7, 7.4e8, 4.5e9", "RPBE": "9.8e5, 1.9e7, 5.6e8, 3.6e9", "fastest_over_slowest": "4.9, 3.6, 2.5, 2"}}, "routes_in_r²SCAN+rVV10": {"barrier for hopping, in the easiest direction": "Routes of this height span the whole plane. On the corrected potential one of them has 4 moves, of 1.5, 1.5, 1.7 and 1.7 Å, and advances by (2.7, 4.7) Å."}, "sites_and_saddles_in_r²SCAN+rVV10": {"lowest site": {"place": "an hcp hollow (above an atom of the second layer)", "nearest_neighbours_A": "1 Al at 2.38, 2 Ir at 2.42", "height_over_the_clean_slab's_outermost_atom_A": 1.62, "most_displaced_atom_of_the_slab": "Al, by 0.28 Å", "adatom's_Bader_charge_e": -0.62, "adatom's_Hirshfeld_moment_muB": 0.55, "cell's_moment_muB": 1.12, "change_in_the_work_function_eV": -0.36, "atoms_around_the_adatom_A": "Ir 0.00 0.00 0.00; Al -1.53 0.88 -1.59; Ir 0.07 -1.73 -1.69; Ir 1.53 0.80 -1.69; Ir 0.07 3.13 -1.73; Ir -2.67 -1.62 -1.73; Ir 2.82 -1.63 -1.74; Ir 0.07 -0.04 -3.89"}, "saddle of the hop": {"energy_over_the_lowest_site_eV": 0.338, "place": "a bridge", "nearest_neighbours_A": "2 Ir at 2.40", "height_over_the_clean_slab's_outermost_atom_A": 1.8, "most_displaced_atom_of_the_slab": "Ir, by 0.15 Å", "adatom's_Bader_charge_e": -0.26, "adatom's_Hirshfeld_moment_muB": 1.3, "cell's_moment_muB": 2.3, "change_in_the_work_function_eV": -0.44, "adatom's_rough_share_of_the_motion_along_the_path": 0.92, "atoms_around_the_adatom_A": "Ir 0.00 0.00 0.00; Ir -0.73 -1.31 -1.87; Ir 0.77 1.29 -1.87; Al -2.05 1.18 -1.73; Ir 2.02 -1.17 -1.86; Al 0.68 -3.56 -1.81; Al 3.43 1.19 -1.81; Ir -0.70 3.57 -1.92; Ir -3.44 -1.18 -1.92; Ir -0.71 0.41 -4.06"}}, "clean_surface": {"work_function_eV": {"r²SCAN+rVV10": 5.37, "PBEsol": 5.33, "RPBE": 5.09}, "top_layer's_d_band_centre_from_the_Fermi_level_eV": {"r²SCAN+rVV10": {"Ir": -2.1}}}, "free_atom": {"moment_muB": {"r²SCAN+rVV10": 3.0, "PBEsol": 3.0, "RPBE": 3.0}}, "run_times": ["r²SCAN+rVV10 relaxation of a bulk metal in the DFT code (1 atoms): 12 s on 8 vCPUs (AMD EPYC).", "r²SCAN+rVV10 relaxation of a clean slab (64 atoms): 1,560 s on 16 vCPUs (AMD EPYC).", "search for sites and paths on the learned potential PET-MAD-S v1.6.0 (65 atoms): 306 s on 8 vCPUs (AMD EPYC).", "r²SCAN+rVV10 single points that steer the search in the DFT code, 5 runs (65 atoms): 192 to 299 s each on 16 vCPUs (AMD EPYC).", "search for sites and paths on the learned potential PET-MAD-S v1.6.0, corrected to the DFT points so far, 2 runs (65 atoms): 241 to 501 s each on 8 vCPUs (AMD EPYC).", "r²SCAN+rVV10 points that settle a minimum, and its search for lower states, in the DFT code (65 atoms): 1,255 s on 16 vCPUs (AMD EPYC).", "r²SCAN+rVV10 points that settle a saddle, and its search for lower states, in the DFT code, 2 runs (65 atoms): 1,044 to 1,236 s each on 16 vCPUs (AMD EPYC).", "r²SCAN+rVV10 single point of a clean slab, with the search for lower states, in the DFT code (64 atoms): 1,182 s on 16 vCPUs (AMD EPYC).", "r²SCAN+rVV10 states of a free atom in the DFT code (1 atoms): 242 s on 8 vCPUs (AMD EPYC).", "r²SCAN+rVV10 single points for the adatom's vibrations in the DFT code, 2 runs (65 atoms): 635 to 782 s each on 16 vCPUs (AMD EPYC).", "PBEsol relaxation of a bulk metal in the DFT code (1 atoms): 8 s on 8 vCPUs (AMD EPYC).", "PBEsol relaxation of a clean slab, 2 runs (64 atoms): 24 to 294 s each on 16 vCPUs (AMD EPYC).", "PBEsol single point of a clean slab, with the search for lower states, in the DFT code (64 atoms): 261 s on 16 vCPUs (AMD EPYC).", "PBEsol states of a free atom in the DFT code (1 atoms): 30 s on 8 vCPUs (AMD EPYC).", "PBEsol points that settle a minimum, and its search for lower states, in the DFT code (65 atoms): 304 s on 16 vCPUs (AMD EPYC).", "PBEsol points that settle a saddle, and its search for lower states, in the DFT code, 2 runs (65 atoms): 366 to 703 s each on 16 vCPUs (AMD EPYC).", "RPBE relaxation of a bulk metal in the DFT code (1 atoms): 9 s on 8 vCPUs (AMD EPYC).", "RPBE relaxation of a clean slab, 2 runs (64 atoms): 32 to 297 s each on 16 vCPUs (AMD EPYC).", "RPBE single point of a clean slab, with the search for lower states, in the DFT code (64 atoms): 308 s on 16 vCPUs (AMD EPYC).", "RPBE states of a free atom in the DFT code (1 atoms): 49 s on 8 vCPUs (AMD EPYC).", "RPBE points that settle a minimum, and its search for lower states, in the DFT code (65 atoms): 372 s on 16 vCPUs (AMD EPYC).", "RPBE points that settle a saddle, and its search for lower states, in the DFT code, 2 runs (65 atoms): 442 to 490 s each on 16 vCPUs (AMD EPYC, Intel Xeon)."]}